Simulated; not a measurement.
{"step": "RhH* → Rh* + H*", "face": "RhAl(110)", "about": "Part of a network of reactions for the thermal atomic layer deposition of RhAl on itself. The slab was cut from the crystal at rev-vdW-DF2's lattice (a = 2.990 Å), and is 6.4 Å thick, with its lowest 50% of atoms held and Al and Rh outermost. In rev-vdW-DF2 it had the lowest surface energy of 8 endings of 5 low-index faces that aren't polar, each in its smallest cell, at chemical potentials midway between those of the film's equilibria with its two neighbouring solids. In rev-vdW-DF2's tests of this slab with Cl, CO and an adatom, a finer k-mesh than the energies' moved an energy of adsorption by up to 0.04 eV (2.3%), a wider cell (where the site was the same) by 0.009 eV (0.5%), and more held layers by 0.06 eV (3.7%), where the percentages are of those energies' mean size.", "method": "Plane-wave PAW DFT in our DFT code. rev-vdW-DF2 made the structures and vibrations, from starts that learned potentials proposed, and r²SCAN+rVV10, optB88-vdW and RPBE are single points on those structures. optB88-vdW is close kin to rev-vdW-DF2, so their agreement shows little, and RPBE has no dispersion, so it binds large fragments too weakly. A star marks what is adsorbed. Each fragment is alone in its cell on a clean face, where a film that grows is crowded and rough. Energies are electronic, with no zero-point energy unless they say so. The slab is Al32Rh32, with its lowest 32 atoms held, in a cell of 1.01 nm² by 22.5 Å, with a dipole correction. Its k-mesh is 2×2 shifted for structures and 3×3 for energies, which are extrapolated from a Gaussian smearing of 0.2 eV. Each energy had a search for lower electronic states. rev-vdW-DF2's also tested for a magnet, and the other methods have spin only where it found one. Wavenumbers are with the slab held still, so by the reduced mass the stretch of a bond to one of its atoms is too low, by up to about half where that atom is much the lighter. Reactants and products are each at their lowest found, and apart, from runs that aren't among those timed here. Atoms count as bonded within 1.22 times the sum of their covalent radii plus 0.1 Å, and hollows of different stacking aren't told apart.", "search": "The learned potential PET-MAD began 18 scans and 40 guesses with the bonds half made, and refined the lowest, which it also tried at 24 other places. Another learned potential climbed from 32 copies of the lowest tops. DFT tried 3 of the lowest paths, and a lower one may exist. Moves between sites and conformers are taken to be faster than the step. One calculator jumped between all these structures, which is the likely cause of any warning on its trajectory's energy.", "known_errors": ["Against 15 barriers of small molecules on Ru, Rh, Ir and NiAl, derived from measurements (three are those of functionals that match molecular beams, one of them RPBE), the mean absolute error was 0.41 eV (46% of the mean size) in rev-vdW-DF2, 0.50 (55%) in r²SCAN+rVV10, 0.35 (39%) in optB88-vdW and 0.16 (18%) in RPBE. On average rev-vdW-DF2 put the 7 from the gas 0.56 eV (77%) too low, the 5 splittings on the surface 0.29 eV (31%) too low and the 3 recombinations 0.28 eV (22%) too high. In rev-vdW-DF2, 29 differences between them of over 0.2 eV (0.87 on average) were 58% off, and 86% had the right sign. So rev-vdW-DF2 missed our pass mark (0.2 eV and 25%, with differences under 50% off and 85% right in sign). RPBE met it. Trends between faces are barely tested. No measured case had a halogen, a precursor or a large ligand, or was on Mo or a silicide.", "In all 26 whole reactions that were checked against tabulated enthalpies (of metal halides, carbonyls and RuO₄), all four methods put the way from the gaseous precursor to the film too far uphill, by a mean 1.6 to 1.9 eV a molecule (47% to 57% of the mean size). Their spread doesn't show this error, and how it's shared among the steps is unknown.", "A random 162 steps were searched again on PET-MAD alone, about three times as hard and from another seed. In rev-vdW-DF2 its top was over 0.1 eV lower (about 14% of a typical barrier) in 24, and that much higher in 11. Only 10 of the lower ones were converged saddles that lead to the products, and those were at most 0.5 eV lower.", "As a test of the program alone, VASP made r²SCAN+rVV10 single points on the same structures for 1099 steps of smaller fragments without spin. Its barriers differed from our DFT code's by a mean 0.004 eV (0.6% of their mean size), and by at most 0.03."], "outcome": "The top is a saddle that was converged on DFT's forces, with a negative curvature along its mode. DFT relaxations from its two sides gave the structures before and after it. Those could stop at 0.05 eV/Å, so either may be a shelf and no true minimum.", "top_above_the_reactants_eV": {"rev-vdW-DF2": 0.14, "r²SCAN+rVV10": 0.11, "optB88-vdW": 0.15, "RPBE": 0.14, "range": "0.04 eV, 30% of their mean size (0.04 eV without RPBE)"}, "reaction_energy_eV": {"rev-vdW-DF2": 0.01, "r²SCAN+rVV10": -0.03, "optB88-vdW": 0.02, "RPBE": -0.01, "range": "0.05 eV, of values near zero (0.05 eV without RPBE)", "signs": "too near zero to tell"}, "rates": {"about": "By transition-state theory, at kT/h over the highest in free energy of the top and the two sides, with no tunnelling, diffusion or count of equivalent paths. Where two fragments meet, a constant is per site, and is to be multiplied by both coverages. The adsorbate's atoms vibrate harmonically on a rigid slab, with imaginary modes and those under 50 cm⁻¹ raised to that, which understates the entropy of what is loosely bound.", "°C": [200, 300, 400], "forward": {"rev-vdW-DF2_zero_point_change_to_the_top_eV": -0.03, "rev-vdW-DF2_prefactor_over_the_top_at_300_°C_per_s": "7.3e+12", "log10_rate_constant_per_s": {"rev-vdW-DF2": [11.6, 11.9, 12.1], "r²SCAN+rVV10": [12.0, 12.2, 12.3], "optB88-vdW": [11.6, 11.9, 12.1], "RPBE": [11.7, 11.9, 12.1], "range": [0.4, 0.3, 0.2], "range_without_RPBE": [0.4, 0.3, 0.2]}}, "backward": {"rev-vdW-DF2_zero_point_change_to_the_top_eV": -0.02, "rev-vdW-DF2_prefactor_over_the_top_at_300_°C_per_s": "9.9e+12", "log10_rate_constant_per_s": {"rev-vdW-DF2": [11.6, 11.9, 12.1], "r²SCAN+rVV10": [11.6, 11.9, 12.1], "optB88-vdW": [11.7, 12.0, 12.2], "RPBE": [11.5, 11.8, 12.1], "range": [0.2, 0.2, 0.1], "range_without_RPBE": [0.1, 0.1, 0.1]}}}, "in_rev-vdW-DF2": {"apart": {"RhH*": "Rh to 2 Al and 2 Rh; H to 1 Rh", "Rh*": "Rh to 2 Al and 2 Rh", "H*": "H to 1 Al and 2 Rh"}, "along_the_path": {"before": {"eV_against_the_top_on_the_structures_mesh": -0.19, "parting_Rh1–H2_Å": 1.73, "bonded": "Rh to 2 Al and 2 Rh; H to 1 Rh"}, "top": {"eV_against_the_top_on_the_structures_mesh": 0.0, "parting_Rh1–H2_Å": 2.6, "bonded": "Rh to 2 Al and 2 Rh; H to 1 Rh"}, "after": {"eV_against_the_top_on_the_structures_mesh": 0.0, "parting_Rh1–H2_Å": 2.89, "bonded": "Rh to 2 Al and 2 Rh; H to 1 Rh"}}, "at_the_top": {"bonds_to_the_slab_Å": {"Rh1–Al(s)": [2.33, 2.33], "Rh1–Rh(s)": [2.68, 2.81], "H2–Rh(s)": [1.62]}, "bader_charge_e": -1.1, "bader_charges_e": {"Rh1": -0.95, "H2": -0.16}, "work_function_eV": {"clean": 5.05, "with_it": 4.8}, "d_band_centre_of_the_bonded_atoms_when_clean_eV": -1.61, "largest_move_of_a_slab_atom_Å": 0.14, "wavenumbers_cm-1": "214i 96 138 184 332 1788", "structure_Å": "Rh1 0.00 0.00 1.61; H2 2.12 -1.50 1.45; Al(s) -1.00 -1.28 -0.05; Al(s) 0.88 1.37 -0.05; Rh(s) -1.79 1.26 -0.15; Rh(s) 1.69 -1.20 -0.09"}}, "run_times": ["a search for a fragment's poses with the learned potential PET-MAD (66 atoms): 74 s on 16 vCPUs (AMD EPYC).", "a search for a step's saddles with the learned potential PET-MAD (66 atoms): 219 s on 16 vCPUs (AMD EPYC).", "rev-vdW-DF2 search for a saddle and its ends in our DFT code, with the learned potential PET-MAD choosing the steps, 2 runs (66 atoms): 359 to 851 s each on 16 vCPUs (Intel Xeon).", "rev-vdW-DF2 relaxation of a slab in our DFT code (64 atoms): 21 s on 16 vCPUs (AMD EPYC).", "rev-vdW-DF2 single point on a slab in our DFT code, with a search for lower electronic states, 3 runs (64 to 66 atoms): 12 to 154 s each on 16 vCPUs (AMD EPYC).", "r²SCAN+rVV10 single point on a slab in our DFT code, with a search for lower electronic states, 2 runs (64 to 66 atoms): 55 to 80 s each on 16 vCPUs (AMD EPYC).", "optB88-vdW single point on a slab in our DFT code, with a search for lower electronic states, 2 runs (64 to 66 atoms): 19 to 65 s each on 16 vCPUs (AMD EPYC, Intel Xeon).", "RPBE single point on a slab in our DFT code, with a search for lower electronic states, 2 runs (64 to 66 atoms): 16 to 27 s each on 16 vCPUs (AMD EPYC, Intel Xeon).", "searches for saddles and their ends with a learned potential, and not DFT (66 atoms): 13 s on one shared H100.", "rev-vdW-DF2 force constants of an adsorbate by finite differences in our DFT code (66 atoms): 461 s on 16 vCPUs (Intel Xeon)."]}